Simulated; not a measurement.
{"formula": "Ta4NiP", "space_group": "I422", "property": "relaxed structure and formation energy", "method": {"name": "r²SCAN", "program": "dft", "known_error": "On alloys and other crystals with few anions or none in our tests, it missed measured formation enthalpies by 0.05 eV per atom and volumes by 1.5% on average. Its competing phases and elements may have used any of our builds. Put on one zero, their energies agreed within 0.13 meV per atom in nine of ten, but about one magnetic run in fifty ended in another state."}, "notes": ["A learned potential took the relaxation's first steps, and DFT finished it. No distortion of lower symmetry was looked for, except any that an order of spins or orbitals brings, so the crystal may be unstable against one.", "The values with spin–orbit coupling rest on a further run, with no atom moved. All the others leave it out.", "The hull is built from a list of measured and predicted phases of these elements, in the same method. Most of those were relaxed by a learned potential and then loosely by DFT, which in a few left the potential's cell as it was.", "In our tests the cohesive energies of 22 transition metals missed by 0.4 eV per atom on average, and a compound carries its elements' errors in proportion.", "The states at the Fermi level are averaged over about 0.1 eV.", "The formation energy is relative to bcc Ta, ferromagnetic fcc Ni and black P (measured enthalpies usually start from red P or else from white P, which lies higher)."], "structure": {"cell": {"a": 6.124, "c": 4.927}, "sites": [["Ta", "8j", 0.1604, 0.6604, 0.25], ["Ni", "2a", 0, 0, 0], ["P", "2b", 0, 0, 0.5]], "relaxed_in": "r²SCAN", "before_relaxation": {"source": "a guess, made by putting other elements into another crystal's structure, and relaxing or resizing it with learned potentials", "space_group": "I422", "cell": {"a": 6.126, "c": 4.909}, "sites": [["Ta", "8j", 0.1601, 0.6601, 0.25], ["Ni", "2a", 0, 0, 0], ["P", "2b", 0, 0, 0.5]]}}, "values": {"formation_energy_eV_per_atom": -0.624, "energy_above_hull_meV_per_atom": 9, "cohesive_energy_eV_per_atom": 7.27, "band_gap_eV": 0.0, "states_at_fermi_level_per_eV_per_atom": 0.5, "unenhanced_sommerfeld_coefficient_mJ_per_K2_per_mol_of_atoms": 1.19, "density_g_per_cm3": 14.62, "volume_Å3_per_atom": 15.4, "magnetic_order": "none", "formation_energy_with_spin_orbit_eV_per_atom": -0.632, "band_gap_with_spin_orbit_eV": 0.0, "states_at_fermi_level_with_spin_orbit_per_eV_per_atom": 0.52, "dimensions_of_bonding": 3, "is_polar": false, "nearest_neighbours_Å": {"Ni–P": 2.46, "Ta–Ni": 2.61}, "neighbours": {"Ta": "2 Ni at 2.61 Å, 2 P at 2.61 Å and 11 Ta at 2.78 to 3.25 Å", "Ni": "2 P at 2.46 Å and 8 Ta at 2.61 Å", "P": "2 Ni at 2.46 Å and 8 Ta at 2.61 Å"}, "lowest_mixture_of_other_formulas": [{"formula": "Ta3P", "space_group": "P4_2/nbc", "share_of_atoms": 0.444, "formation_energy_eV_per_atom": -0.669, "structure_is_from": "the Materials Project"}, {"formula": "Ta2Ni", "space_group": "I4/mcm", "share_of_atoms": 0.333, "formation_energy_eV_per_atom": -0.253, "structure_is_from": "the Materials Project"}, {"formula": "Ta2NiP", "space_group": "P2_1/m", "share_of_atoms": 0.222, "formation_energy_eV_per_atom": -0.758, "structure_is_from": "Alexandria"}], "energy_above_that_mixture_meV_per_atom": -74}, "notes_on_the_results": {"notes": ["The crystal lies 9 meV per atom above another structure of this formula, one from our own calculations in space group P4/nbm. That structure has a formation energy of −0.634 eV per atom and 15.4 Å³ per atom, and is listed with 12 atoms in its primitive cell. On its own mesh of k-points, that structure's gap is zero in r²SCAN.", "The relaxed crystal is itself among the listed phases, one built by analogy with a form of Ta₄NiSi.", "No lower state came from starting with parallel or opposed spins."]}, "run_times": {"relaxation_and_ground_state": ["The learned potential PET-OMat, first guess at the structure, which DFT may not use (6 atoms): 8 s on 4 vCPUs (AMD EPYC).", "r²SCAN single point, 10 runs: from 6 s (6 atoms, 7×7×7 k-mesh, light settings) to 26 s (12 atoms, 160 k-points, spin-polarised, light settings) on 4 vCPUs (AMD EPYC), summing to 1.9 min.", "r²SCAN single point (12 atoms, 180 k-points, spin-polarised, light settings): 13 s on 16 vCPUs (AMD EPYC).", "r²SCAN relaxation (6 atoms, 8×8×8 k-mesh, 5 steps): 14 s on 4 vCPUs (AMD EPYC).", "r²SCAN single point with band energies (6 atoms, 8×8×8 k-mesh, bands at 216 k-points): 20 s on 4 vCPUs (AMD EPYC).", "r²SCAN single point with density of states (6 atoms, 6×6×6 k-mesh, 12×12×12 k-mesh for the density of states): 14 s on 4 vCPUs (AMD EPYC).", "r²SCAN+SOC single point with density of states (6 atoms, 6×6×6 k-mesh, 12×12×12 k-mesh for the density of states): 14 s on 16 vCPUs (AMD EPYC).", "Together these used 19 vCPU-minutes."]}}